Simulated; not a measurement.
{"formula": "Ho2O3", "space_group": "P-3m1", "property": "band gap", "method": {"name": "HSE06, without phonons or spin–orbit coupling", "program": "our DFT code", "known_error": "In our tests on crystals other than halides to which it gave 4 to 6 eV, HSE06 missed 14 measured band gaps by 0.4 eV on average, nearly always too narrow, and 28 edges of absorption by as much, either way."}, "notes": ["Real 4f levels can lie within the gap, and absorb light below it.", "The remaining notes are on the crystal's structure and ground state.", "Ho is calculated as trivalent, with its 4f electrons held in the core, so their moment and levels are left out. Its PAW file is pslibrary's, regenerated with an added f projector that was set by agreement with VASP."], "caution": "The crystal's structure or ground state is in some doubt; see the notes after the results.", "values": {"band_gap_eV": 5.83, "gap_type": "indirect", "valence_top_at": "Γ", "conduction_bottom_at": "K", "least_direct_gap_eV": 5.93, "least_direct_gap_at": "Γ"}, "measured": ["Measured on Ho2O3 (Ia-3): band gap 5.3 eV."], "structure": {"cell": {"a": 3.63, "c": 5.781}, "sites": [["Ho", "2d", "1/3", "2/3", 0.2493], ["O", "1a", 0, 0, 0], ["O", "2d", "1/3", "2/3", 0.646]], "relaxed_in": "r²SCAN", "starting_structure": "a calculated one from the Open Quantum Materials Database"}, "ground_state": {"method": "r²SCAN", "program": "our DFT code", "energy_above_hull_meV_per_atom": 52, "band_gap_eV": 4.79, "magnetic_order_without_4f_moments": "none"}, "notes_on_the_results": {"notes": ["The remaining notes are on the crystal's structure and ground state.", "The crystal lies 52 meV per atom above another structure of this formula, a measured one (COD 2101512) in space group Ia-3."]}, "run_times": {"this_property": ["Our DFT code, HSE06 single point with band energies (5 atoms, 100 k-points, bands at 4 k-points): 43 s on 16 vCPUs (AMD EPYC)."]}}